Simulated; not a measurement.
{"formula": "Ag3AuTe2", "space_group": "P-1", "property": "Bader charges", "method": {"name": "r²SCAN+rVV10, with Bader's analysis of the density", "program": "our DFT code", "known_error": "In our tests on over 100 crystals, our DFT code's and VASP's mean charges of an element differed by 0.01 e in the median, and by about 0.3 e at most, in perchlorates, where our DFT code's match a calculation with all the electrons."}, "notes": ["A Bader charge is not an oxidation state: in a salt it's usually smaller, and in an alloy it also counts how the atoms share the space.", "Our own script averages the atoms' charges, and gives any maximum of the density on a bond between two like atoms of a non-metal or metalloid to those atoms.", "Electrons between the atoms, as in an electride, count as an atom's unless the density has a maximum there.", "The values leave out spin–orbit coupling.", "The remaining notes are on the crystal's structure and ground state.", "r²SCAN+rVV10 puts Cu's and Ag's filled d levels too high, so such a compound's gap is typically 0.6 to 1.1 eV too narrow, and can close."], "caution": "The crystal's structure or ground state is in some doubt; see the notes after the results.", "structure": {"cell": {"a": 5.625, "b": 6.84, "c": 7.379, "alpha": 100.41, "beta": 91.72, "gamma": 91.75}, "sites": [["Ag", "2i", 0.019, 0.1792, 0.4243], ["Ag", "2i", 0.2784, 0.541, 0.3458], ["Ag", "2i", 0.5043, 0.2707, -0.057], ["Au", "2i", 0.2245, 0.5093, 0.7375], ["Te", "2i", 0.0064, 0.8007, 0.1687], ["Te", "2i", 0.4937, 0.8263, 0.6935]], "relaxed_in": "r²SCAN+rVV10", "starting_structure": "a calculated one from the Alexandria database"}, "values": {"mean_charges_e": {"Ag": 0.2, "Au": -0.3, "Te": -0.15}, "mean_basin_volumes_Å3": {"Ag": 19.1, "Au": 21.8, "Te": 30.2}}, "ground_state": {"method": "r²SCAN+rVV10", "program": "our DFT code", "energy_above_hull_meV_per_atom": 14, "magnetic_order": "none"}, "notes_on_the_results": {"notes": ["The remaining notes are on the crystal's structure and ground state.", "The crystal's relaxation moved far from the starting structure.", "Another structure of this formula, a measured one (COD 1509890) in space group I4_132, lies 12 meV per atom below the crystal."]}, "run_times": {"this_property": ["Our DFT code, r²SCAN+rVV10 single point with Bader charges (12 atoms, 336 k-points): 40 s on 16 vCPUs (AMD EPYC)."]}}